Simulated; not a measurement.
{"formula": "Sr5Np5O18", "space_group": "P-1", "property": "relaxed structure and formation energy", "method": {"name": "r²SCAN+U (U = 1 eV on Np)", "program": "dft", "known_error": "On 18 oxides and halides of Np and Pu in our tests, each left out of the fit of its elements' energies, it missed measured formation enthalpies by 0.04 eV per atom on average, but, partly against estimated enthalpies, it put some halides 0.05 to 0.27 too low."}, "notes": ["A learned potential took the relaxation's first steps, and DFT finished it. No distortion of lower symmetry was looked for, except any that an order of spins or orbitals brings, so the crystal may be unstable against one.", "The values with spin–orbit coupling rest on a further run, with no atom moved and the spins started along c. All the others leave it out.", "The hull is built from a list of measured and predicted phases of these elements, in the same method. Most of those were relaxed by a learned potential and then loosely by DFT, which in a few left the potential's cell as it was.", "The energies of the metals with a U, and of O₂, F₂ and Cl₂, each have a shift that is fitted to measured formation enthalpies.", "A label such as Sr1 counts that element's sites, in the structure's order.", "The formation energy is relative to fcc Sr (ferromagnetic in r²SCAN, unlike the real metal; the moments lower that metal by about 8 meV per Sr atom), Np's fitted energy and O₂'s fitted energy.", "Our list of phases has no other structure of this formula, so none was compared.", "The moments on neptunium are the spins alone, without the orbital moment, which opposes the spin and is usually as large or larger. The real moments on neptunium, and their order, may be quite different, or they may vanish.", "Neptunium has no stable isotope, so this crystal is radioactive.", "The formation energy isn't corrected for spin–orbit coupling.", "In our tests on NpO₂ and PuO₂, the gap in r²SCAN+U was 0.9 to 1.4 eV too narrow (against the measured gaps in McCleskey et al., J. Appl. Phys. 113, 013515, 2013).", "With spin–orbit coupling a gap in r²SCAN+U is usually too narrow, so it needn't be nearer the real one than the gap without.", "r²SCAN+U can choose the wrong magnetic order, or give one to a crystal that really has none."], "caution": "Some of these results are doubtful; see the notes after them.", "values": {"formation_energy_eV_per_atom": -3.366, "energy_above_hull_meV_per_atom": 0, "band_gap_eV": 1.68, "gap_is_direct": false, "least_direct_gap_eV": 1.73, "density_g_per_cm3": 7.44, "volume_Å3_per_atom": 15.23, "magnetic_order": "ferromagnetic", "kind_of_order_is_decided_in_this_method": false, "net_moment_μB_per_formula_unit": 9.0, "band_gap_with_spin_orbit_eV": 1.42, "dimensions_of_bonding": 3, "is_polar": false, "nearest_neighbours_Å": {"Np–O": 1.97, "Sr–O": 2.42}, "neighbours": {"Sr1 and Sr3": "8 O at 2.42 to 2.80 Å", "Sr2": "7 O at 2.45 to 2.63 Å", "Np1": "6 O (2 at 1.98, 2 at 2.04 and 2 at 2.21 Å) [NpO₆ octahedron, uneven bonds, angles 81 to 99°]", "Np2": "7 O (2 at 1.97 to 1.98 and 5 at 2.23 to 2.53 Å, the nearest two 175° apart)", "Np3": "7 O (2 at 1.97 to 1.99 and 5 at 2.23 to 2.77 Å, the nearest two 174° apart)", "O1, O4, O5, O7 and O8": "1 Np at 1.97 to 1.99 Å and 3 Sr at 2.42 to 2.69 Å", "O2": "3 Np (1 at 2.04, 1 at 2.36 and 1 at 2.77 Å, the nearest two 143° apart) and 1 Sr at 2.76 Å", "O3": "3 Np (1 at 2.23, 1 at 2.31 and 1 at 2.35 Å) and 1 Sr at 2.55 Å", "O6 and O9": "3 Np at 2.21 to 2.53 Å and 1 Sr at 2.77 to 2.80 Å"}, "shortest_distances_of_other_pairs_Å": {"Sr–Np": 3.66, "Np–Np": 3.82, "Sr–Sr": 3.86}, "lowest_mixture_of_other_formulas": [{"formula": "Sr2Np2O7", "space_group": "P2_1/m", "share_of_atoms": 0.786, "formation_energy_eV_per_atom": -3.383, "structure_is_by_analogy": true}, {"formula": "SrNpO4", "space_group": "Pbcm", "share_of_atoms": 0.214, "formation_energy_eV_per_atom": -3.217, "structure_is_by_analogy": true}], "energy_above_that_mixture_meV_per_atom": -18}, "structure": {"cell": {"a": 6.981, "b": 7.657, "c": 8.66, "alpha": 99.73, "beta": 97.71, "gamma": 107.58}, "sites": [["Sr", "1a", 0, 0, 0], ["Sr", "2i", 0.1982, 0.396, 0.4189], ["Sr", "2i", 0.4034, 0.8067, 0.806], ["Np", "1c", 0, 0.5, 0], ["Np", "2i", 0.2124, 0.9223, 0.4164], ["Np", "2i", 0.3799, 0.3027, 0.8059], ["O", "2i", 0.02, 0.6701, 0.849], ["O", "2i", 0.0192, 0.7282, 0.1687], ["O", "2i", 0.1354, 0.151, 0.5899], ["O", "2i", 0.1752, 0.7158, 0.5325], ["O", "2i", 0.2473, 0.1091, 0.2826], ["O", "2i", 0.3305, 0.557, 0.0054], ["O", "2i", 0.3338, 0.1034, 0.9305], ["O", "2i", 0.4553, 0.499, 0.6836], ["O", "2i", 0.5003, 0.8935, 0.3479]], "relaxed_in": "r²SCAN+U (U = 1 eV on Np)", "before_relaxation": {"source": "a guess, made by putting other elements into another crystal's structure, and relaxing or resizing it with learned potentials", "space_group": "P-1", "cell": {"a": 6.953, "b": 7.691, "c": 8.675, "alpha": 100.34, "beta": 97.88, "gamma": 107.42}, "sites": [["Sr", "1a", 0, 0, 0], ["Sr", "2i", 0.1989, 0.3987, 0.4193], ["Sr", "2i", 0.4005, 0.8024, 0.8087], ["Np", "1c", 0, 0.5, 0], ["Np", "2i", 0.2139, 0.9253, 0.4174], ["Np", "2i", 0.3826, 0.3016, 0.8049], ["O", "2i", 0.0189, 0.6708, 0.8508], ["O", "2i", 0.0193, 0.7267, 0.1725], ["O", "2i", 0.1393, 0.1524, 0.5901], ["O", "2i", 0.1761, 0.7196, 0.5334], ["O", "2i", 0.2489, 0.109, 0.2831], ["O", "2i", 0.332, 0.5594, 0.0061], ["O", "2i", 0.3343, 0.1037, 0.9282], ["O", "2i", 0.4583, 0.4978, 0.685], ["O", "2i", 0.4966, 0.889, 0.3495]]}}, "notes_on_the_results": {"notes": ["Another state ties with parallel spins, which are shown by convention.", "Through their 8 O, Sr1 and Sr3 each share edges with 6 Sr and 6 Np. Through its 7 O, Sr2 shares edges with 6 Sr and 3 Np, and corners with 3 Np. Through its 6 O, Np1 shares edges with 4 Sr and 2 Np, and corners with 2 Sr and 4 Np (Np–O–Np 135 to 143°). Through their 7 O, Np2 and Np3 each share edges with 5 Sr and 4 Np, and corners with 1 Sr and 2 Np.", "The relaxed crystal is itself among the listed phases, one built by analogy with a form of Sr₅U₅O₁₈.", "The magnetic order is undecided, since the lowest states are too close to rank with confidence.", "The gap depends on the order: in r²SCAN+U and on the same k-points, another state, with opposed spins and no net moment, has a gap that is 0.12 eV wider.", "Occupations of the f shells' natural orbitals, out of 1 for each spin, with U = 1 eV on Np: Np1, majority 1.00, 0.45, 0.40, 0.27, 0.15, 0.13, 0.11 and minority 0.34, 0.28, 0.19, 0.14, 0.12, 0.10, 0.00; Np2, majority 0.99 × 2, 0.44, 0.20, 0.16, 0.09, 0.06 and minority 0.29, 0.14, 0.12, 0.09, 0.06, 0.03, 0.02; Np3, majority 0.99 × 2, 0.44, 0.21, 0.16, 0.09, 0.08 and minority 0.29, 0.16, 0.13, 0.08, 0.06, 0.04, 0.01. These 5f orbitals are found without spin–orbit coupling, which would mix them, so the real states are combinations of them.", "The electrons with a U may settle in several states, and this is the lowest that a search found in this cell.", "The band gap is indirect, from the zone-boundary point k = (0, 0.5, 0) to the zone-boundary point k = (0.5, −0.5, 0.5). Both edges of the gap belong to the majority spin. The least direct gap within one spin lies at the zone-boundary point k = (0.5, 0, 0). Here k is in the reciprocal axes of the conventional cell."]}, "run_times": {"relaxation_and_ground_state": ["The learned potential PET-OMat, first guess at the structure, which DFT may not use (28 atoms): 10 s on 4 vCPUs (AMD EPYC).", "r²SCAN+U single point, 57 runs: from 13 s (28 atoms, 30 k-points, light settings) to 16 min (56 atoms, 56 k-points, spin-polarised) on 16 vCPUs, summing to 2.5 h.", "r²SCAN+U search for the lowest filling of the orbitals, 2 runs (28 atoms, 8 k-points, spin-polarised, light settings): 2.5 to 12 min each on 4 vCPUs (Intel Xeon).", "r²SCAN+U relaxation (28 atoms, 36 k-points, spin-polarised, 10 steps): 4.6 min on 16 vCPUs (AMD EPYC).", "r²SCAN+U single point with band energies, 3 runs (28 atoms, spin-polarised): from 95 s (18 k-points, bands at 15 k-points) to 6.8 min (112 k-points, bands at 62 k-points) on 16 vCPUs (Intel Xeon), summing to 13 min.", "r²SCAN+U+SOC single point with band energies (28 atoms, 18 k-points, bands at 15 k-points): 4.0 min on 16 vCPUs (AMD EPYC).", "r²SCAN+U+SOC single point with band energies (28 atoms, 18 k-points, with a search for the band edges over many further k-points): 68 min on 32 vCPUs (Intel Xeon).", "Together these used 84 vCPU-hours."]}}